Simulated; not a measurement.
{"formula": "La2Fe3CoSi4", "space_group": "P-4m2", "property": "Bader charges", "method": {"name": "r²SCAN, with Bader's analysis of the density", "program": "our DFT code", "known_error": "In our tests on over 100 crystals, our DFT code's and VASP's mean charges of an element differed by 0.01 e in the median, and by about 0.3 e at most, in perchlorates, where our DFT code's match a calculation with all the electrons."}, "notes": ["Sites are numbered by element in the order of the structure's list, and are given only where an element's atoms differ by 0.05 e or more.", "A Bader charge is not an oxidation state: in a salt it's usually smaller, and in an alloy it also counts how the atoms share the space.", "Our own script averages the atoms' charges, and gives any maximum of the density on a bond between two like atoms of a non-metal or metalloid to those atoms.", "Electrons between the atoms, as in an electride, count as an atom's unless the density has a maximum there.", "The remaining notes are on the crystal's structure and ground state.", "r²SCAN puts the magnetic metals Cr, Fe and Co too low in energy beside many of their compounds, so one that has been made can seem unstable, most of all where that element is among its competing phases.", "r²SCAN can give a metal moments that are too large, or that the real one lacks, and can choose the wrong order."], "caution": "The crystal's structure or ground state is in some doubt; see the notes after the results.", "values": {"mean_charges_e": {"La": 1.5, "Fe": -0.07, "Co": -0.4, "Si": -0.6}, "charges_of_unlike_sites_e": {"Fe1": -0.01, "Fe2": -0.03, "Fe3": -0.16, "Si1": -0.46, "Si2": -0.75}, "mean_basin_volumes_Å3": {"La": 20.4, "Fe": 13.8, "Co": 14.2, "Si": 18.1}}, "structure": {"cell": {"a": 4.094, "c": 10.074}, "sites": [["La", "2g", 0, 0.5, 0.2527], ["Fe", "1a", 0, 0, 0], ["Fe", "1b", 0.5, 0.5, 0], ["Fe", "1c", 0.5, 0.5, 0.5], ["Co", "1d", 0, 0, 0.5], ["Si", "2g", 0, 0.5, 0.6109], ["Si", "2g", 0, 0.5, 0.8792]], "relaxed_in": "r²SCAN", "starting_structure": "a guess, made by putting other elements into another crystal's structure, and relaxing or resizing it with learned potentials"}, "ground_state": {"method": "r²SCAN", "program": "our DFT code", "energy_above_hull_meV_per_atom": 38, "magnetic_order": "antiferromagnetic"}, "notes_on_the_results": {"notes": ["The remaining notes are on the crystal's structure and ground state.", "In its magnetic order, a distortion strains the crystal by up to 1.0%, which is averaged out in the structure that is given."]}, "run_times": {"this_property": ["Our DFT code, r²SCAN single point with Bader charges (20 atoms, 288 k-points, spin-polarised): 3.8 min on 16 vCPUs (AMD EPYC)."]}}